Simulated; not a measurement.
{"formula": "Cu2AlSe2S", "space_group": "Cc", "property": "lattice thermal conductivity", "of": {"temperature_K": 600}, "method": {"name": "the phonons' Boltzmann equation with three-phonon, four-phonon and isotope scattering but none by electrons, and wave-like tunnelling between branches, on forces from r²SCAN", "program": "The DFT code, phono3py 4.13 and FourPhonon 1.3, with our own scripts for the force constants", "known_error": "In our tests near 300 K, some in PBEsol, crystals that were too anharmonic for this method or had imaginary modes came out at 0.3 to 4 times the measured value."}, "notes": ["Se and S are ordered here on sites with like surroundings, over which a real sample may mix them at random. The conductivity is the ordered model's. Scattering by disorder is left out, so the disordered alloy's may be several times lower, above all where it mixes unlike masses.", "In r²SCAN the crystal has no gap, or one of under 0.1 eV. Heat that electrons carry, which is most of a good metal's, is left out, and so is their scattering of phonons. In our test, InAs, InSb and black phosphorus, whose calculated gaps are under 0.1 eV, came within 13% of their measured conductivities. Cu, TiC and θ-TaN came within 15% of the lattice's part in published calculations that have that scattering, but W was 4 times as high. Al was about 2 to 3.5 times as high as published even without it. TiN, HfN, TaC and NbC, which were checked for their high values, were 4 to 9 times as high as published lattice parts.", "An element's sites are numbered in the order in which the structure lists them.", "The supercells' electrons are smeared by 0.2 eV, which weakens any anomaly that comes from the Fermi surface.", "Wavevectors q are in the reciprocal axes of the conventional cell."], "caution": "Some of these results are doubtful; see the notes after them.", "structure": {"cell": {"a": 6.69, "b": 11.607, "c": 6.598, "beta": 109.79}, "sites": [["Cu", "4a", 0, 0.0831, 0], ["Cu", "4a", 0.0132, 0.2593, 0.5], ["Al", "4a", 0.0074, 0.4198, 0.0037], ["Se", "4a", 0.129, 0.0853, 0.381], ["Se", "4a", 0.1337, 0.2503, 0.8818], ["S", "4a", 0.1319, 0.4217, 0.3748]], "relaxed_in": "r²SCAN", "starting_structure": "a calculated one from the Open Quantum Materials Database"}, "values": {"conductivity_W_per_m_K": null}, "ground_state": {"method": "r²SCAN", "program": "dft", "energy_above_hull_meV_per_atom": 13, "magnetic_order": "none"}, "notes_on_the_results": {"notes": ["The conductivity isn't settled, since in displacements as large as thermal motion's at 600 K the cubic forces are 31.4% of the harmonic ones, and we trust force constants of the lattice at rest only up to 30%. Its phonons' widths are on average 4.4% of their frequencies. The fitted force constants give no imaginary phonon.", "The solution itself came to 3.55 W/(m K), as a mean over directions. That and the figures below may be far off, and count as no values. In our tests, crystals that were too anharmonic mostly came out at 0.4 to 0.9 times their measured conductivities, but CuI at 4 times. The force constants were fitted to the forces in 142 randomly displaced supercells, without the long-range forces of Born charges, which need a gap.", "By direction, the solution came to 3.64 W/(m K) along a, 3.42 along b and 3.67 along c, and its principal values are 3.42, 3.49 and 3.74. The lowest lies along b.", "The heat capacity is 2.01 MJ/(m³ K). In displacements as large as classical thermal motion's, the cubic forces are 31% of the harmonic ones. The strongest bonds set that figure, which says little of a loosely held atom. Over all the modes, most of which carry little heat, the phonons' widths are on average 4.4% of their frequencies, and would be 2.3% without four-phonon scattering. Four-phonon collisions make 23% of the scattering of those that carry the heat.", "Half of the heat is carried by phonons below 34 cm⁻¹, and nine tenths below 61, in a spectrum that reaches 407 and whose widest gap runs from 278 to 352. Half is carried by free paths of over 91 nm, in modes that hold 0.39% of the heat capacity. Half is carried by phonons that are faster than 2.4 km/s, and half by those that live longer than 27 ps. These medians follow whichever modes still carry the heat, so more scattering can raise them.", "By frequency, 19% of the heat is carried below 20 cm⁻¹, and from there, in steps of 10 cm⁻¹, the shares are 23, 24, 14, 10, 4, 2 and 1%, with 4% above 90. By branch, counted from the lowest at each wavevector, the first 6 carry 37, 33, 21, 2, 1 and 1%, and the other 30 together 6%.", "These are the 8 modes with the largest shares of the heat on this mesh of 810 wavevectors, each with its number of equivalent wavevectors, its frequency, speed and lifetime, and their joint share: branch 3 at q = (0, 1/5, 0), ×2, 29 cm⁻¹, 5.0 km/s, 50 ps, 2.8%; branch 3 at q = (0, 0, 1/9), ×2, 30 cm⁻¹, 4.9 km/s, 50 ps, 2.8%; branch 1 at q = (0, 1/5, 1/9), ×4, 18 cm⁻¹, 2.8 km/s, 78 ps, 2.3%; branch 2 at q = (0, 1/5, 0), ×2, 15 cm⁻¹, 2.6 km/s, 140 ps, 2.2%; branch 3 at q = (1/9, 0, 0), ×2, 30 cm⁻¹, 5.0 km/s, 40 ps, 2.2%; branch 2 at q = (0, 1/5, 1/9), ×4, 23 cm⁻¹, 2.7 km/s, 77 ps, 2.2%; branch 3 at q = (0, 1/5, 1/9), ×4, 39 cm⁻¹, 4.6 km/s, 26 ps, 2.1%; branch 3 at q = (1/9, 0, −1/9), ×2, 31 cm⁻¹, 4.5 km/s, 44 ps, 2.0%. The modes nearest Γ also stand for the longer waves that the mesh misses, so their shares, and those of the lowest frequencies, depend on the mesh. The four-phonon rates are sampled at random, so the lifetime and share of a mode that is scattered mostly that way can be far off.", "It would be 31% higher without four-phonon scattering, the same with one isotope of each element, and the same by relaxation times, which treat every collision as resisting the flow. Tunnelling between modes gives 5% of it, or 0.18 W/(m K), which is left out of the shares of the heat above. Our own correction for the longest sound waves, which phono3py's mesh samples poorly, gives 16% of the conductivity. In grains of 100 nm, whose walls scatter every phonon, it is 1.99 W/(m K), or 56% as much. That includes 0.18 W/(m K) of tunnelling, which was calculated again with the walls' scattering added to the modes' widths. Of the heat in those grains, tunnelling aside, half is carried below 43 cm⁻¹ and nine tenths below 79, and the lowest three branches carry 83%. With tunnelling, the conductivity within such a grain is 1.98 W/(m K) along a, 1.95 along b and 2.06 along c. Tunnelling isn't calculated again for the mean values without four-phonon scattering and with one isotope of each element, but is held at 0.18 W/(m K).", "By the fitted force constants, the lowest optical mode at Γ is 59 cm⁻¹, moving the atoms mostly along b, with 51% of its kinetic energy on Cu (28% on Cu1 and 23% on Cu2) and 42% on Se (27% on Se1 and 15% on Se2); and the lowest mode of the waves that double the cell, at q = (0, 0, 1/2), is 46 cm⁻¹, with 46% of its kinetic energy on Se (23% on Se1 and 22% on Se2) and 44% on Cu (22% on Cu1 and 22% on Cu2). A mode can be low because its atoms are heavy, so these shares needn't show which atom is held most loosely.", "At 600 K its phonons are strongly damped. Heat then also shifts their frequencies, which is left out, and can change the value by a third or more.", "A separate calculation of its harmonic spectrum, by frozen waves, found no imaginary mode at its own wavevectors."]}, "run_times": {"this_property": ["Drawing of randomly displaced supercells: 2 s on 4 vCPUs (AMD EPYC).", "r²SCAN single point, 146 runs: from 15 s (36 atoms, 24 k-points) to 77 s (60 atoms, 24 k-points) on 16 vCPUs, summing to 84 min.", "phono3py and FourPhonon, phonon Boltzmann transport with three-phonon scattering and randomly sampled four-phonon processes, after a fit of force constants to given forces (12 atoms, 810 three-phonon q-points): 8.3 min on 16 vCPUs (Intel Xeon).", "Together these used 25 vCPU-hours."]}}